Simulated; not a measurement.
{"formula": "SnTa2O6", "space_group": "C2/c", "property": "effective masses", "method": {"name": "r²SCAN without spin–orbit coupling or phonons, as the bare bands' conductivity masses, averaged over each edge's carriers at 300 K", "program": "The DFT code and BoltzTraP2 26.3.1", "known_error": "In our tests against HSE06 with spin–orbit coupling, r²SCAN's mean masses were 8% off for the electrons of 12 semiconductors and 13% off for the holes of nine, which were mostly too light."}, "notes": ["A carrier's mass is the harmonic mean over directions.", "The distance to the next band is the least at one k-point, among the states within 0.1 eV of the edge.", "Spin–orbit coupling on its heavy atoms can change the masses markedly.", "Coordinates of k are in the reciprocal axes of the conventional cell.", "The remaining notes are on the crystal's structure and ground state.", "The gap in r²SCAN is typically 20 to 30% too narrow, by our tests."], "structure": {"cell": {"a": 17.264, "b": 4.87, "c": 5.556, "beta": 91.38}, "sites": [["Sn", "4e", 0, 0.2289, 0.25], ["Ta", "8f", 0.1699, 0.2434, 0.6635], ["O", "8f", 0.073, 0.08, 0.5945], ["O", "8f", 0.1442, 0.4594, 0.9279], ["O", "8f", 0.2188, 0.062, 0.3515]], "relaxed_in": "r²SCAN", "starting_structure": "a calculated one from the Materials Project"}, "values": {"electron_mass_mₑ": 2.3, "electron_masses_by_direction_mₑ": {"at 6° from the normal to the ab plane": 1.4, "along b": 2.3, "at 6° from a": 6.3}, "electron_density_of_states_mass_mₑ": 8.1, "effective_density_of_conduction_states_at_300_K_per_cm3": 5.8e+20, "conduction_bottom_at": "near k = (0.89, 0.22, −0.08)", "distance_to_the_next_conduction_band_eV": 0.11, "hole_mass_mₑ": 1.2, "hole_masses_by_direction_mₑ": {"at 43° from the normal to the bc plane": 0.56, "at 43° from c": 2.0, "along b": 5.7}, "hole_density_of_states_mass_mₑ": 2.2, "effective_density_of_valence_states_at_300_K_per_cm3": 8e+19, "valence_top_at": "zone-boundary point k = (1, 0, 0)", "distance_to_the_next_valence_band_eV": 0.98}, "ground_state": {"method": "r²SCAN", "program": "dft", "energy_above_hull_meV_per_atom": 0, "magnetic_order": "none"}, "notes_on_the_results": {"notes": ["The remaining notes are on the crystal's structure and ground state.", "The crystal's relaxation began in space group Cc with 18 atoms in the primitive cell, and ended within 0.03 Å of the higher symmetry of space group C2/c."]}, "run_times": {"this_property": ["r²SCAN single point with band energies, 5 runs (18 atoms, 36 k-points): from 11 s (bands at 65 k-points) to 22 s (bands at 320 k-points) on 16 vCPUs (AMD EPYC), summing to 80 s.", "r²SCAN single point with band energies (18 atoms, 36 k-points, bands at 1 k-point): 7 s on 4 vCPUs (AMD EPYC).", "BoltzTraP2, band interpolation and Boltzmann transport (18 atoms, 4 bands, 581 irreducible k-points): 5 s on 4 vCPUs (Intel Xeon).", "Together these used 22 vCPU-minutes."]}}